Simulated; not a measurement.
{"formula": "FeSnSbO6", "space_group": "P4_2nm", "property": "piezoelectric response", "method": {"name": "r²SCAN+U (U = 2.5 eV on Fe), from the Berry phases and stresses of strained cells, the Born charges and the vibrations at Γ, at 0 K, with those charges from Berry phases, and with the electronic permittivity in HSE06, in its magnetic order and averaged over that order's domains", "program": "dft", "known_error": "In our tests of r²SCAN on three crystals like wurtzite, d₃₃ was 2 to 20% from the measured one, and a soft crystal's coefficients, or those whose electrons' and atoms' parts largely cancel, can be much further off; none of those tests was on a magnet."}, "notes": ["Perturbation theory here doesn't take r²SCAN with spin, so the electronic permittivity, on which k² and g rest in part, is HSE06's. In our tests HSE06's electronic permittivity was 5% below the measured one in MnO, and 7 to 25% below PBEsol+U's in four oxides.", "The coefficients are the independent ones of one structural domain, in Voigt's notation, with x along a and y in the plane of a and b. e is for a held strain, and d for a free crystal. Both change sign in the inverted crystal.", "The values leave out spin–orbit coupling.", "The remaining notes are on the crystal's structure and ground state.", "In our tests on oxides, the gap in r²SCAN with a U missed measured ones by 0.5 eV on average, and was about as often too wide as too narrow.", "r²SCAN+U can choose the wrong magnetic order, or give one to a crystal that really has none."], "caution": "Some of these results are doubtful; see the notes after them.", "values": {"largest_longitudinal_e_C_per_m2": 0.02, "largest_longitudinal_d_pC_per_N": 0.1, "largest_shear_d_pC_per_N": 0.3, "size_of_hydrostatic_d_pC_per_N": 0.0, "largest_longitudinal_g_mV_m_per_N": 1.0, "largest_thickness_coupling_k2_percent": 0.0, "largest_shear_thickness_coupling_k2_percent": 0.0, "largest_clamped_film_e31f_C_per_m2": 0.04, "largest_harvesting_figure_GPa": 0.02, "e_C_per_m2": {"e15": -0.03, "e31": 0.0, "e33": 0.02}, "d_pC_per_N": {"d15": -0.3, "d31": 0.0, "d33": 0.0}, "elastic_constants_GPa": {"C11": 263, "C12": 174, "C13": 149, "C33": 436, "C44": 104, "C66": 201}}, "structure": {"cell": {"a": 4.686, "c": 9.366}, "sites": [["Fe", "2a", 0, 0, 0], ["Sn", "2a", 0, 0, 0.3321], ["Sb", "2a", 0, 0, 0.666], ["O", "4c", 0.19, 0.19, 0.8298], ["O", "4c", 0.1994, 0.1994, 0.1641], ["O", "4c", 0.195, 0.195, 0.5045]], "relaxed_in": "r²SCAN+U (U = 2.5 eV on Fe)", "starting_structure": "a guess, made by putting other elements into another crystal's structure, and relaxing or resizing it with learned potentials"}, "ground_state": {"method": "r²SCAN+U", "program": "dft", "energy_above_hull_meV_per_atom": 0, "magnetic_order": "antiferromagnetic"}, "notes_on_the_results": {"notes": ["The longitudinal e is largest in size along any direction 59° from c, at −0.02 C/m². Of that, +0.01 comes from the electrons with the atoms held, and −0.03 from the atoms' shifts.", "A plate's most nearly longitudinal thickness vibration has a coupling k² of under 0.1%, however the plate is cut. A shear thickness vibration's k² is under 0.1% in any cut.", "In a film that its substrate holds in the plane, the transverse coefficient e₃₁,f, which is the charge on its faces for a stretch in the plane, is up to 0.04 C/m² in size, with the film's normal along any direction 58° from c. The harvesting figure e₃₁,f²/ε is under 0.1 GPa.", "In size, the largest longitudinal d is 0.1 pC/N, along any direction 57° from c. The largest voltage coefficient g of a plate with electrodes on its faces, which is d over the free crystal's permittivity, both along its normal, is 1.0 mV m/N, along any direction 56° from c. The largest shear coefficient of any cut is 0.3 pC/N in size, with the field along any direction normal to c, and the shear in a plane that contains the field. The hydrostatic coefficient, which is the polarisation that an equal pressure on all sides gives, is 0.0 pC/N in size. For a field along the polar axis, in whichever sense gives the larger result, the least of the three principal strain coefficients is 0.0 pC/N. That is no further from zero than its error of 0.8 pC/N, so its sign isn't settled.", "No total e here reaches 0.1 C/m², and two programs' values can differ by 0.02 C/m², so e and the figures that follow from it are rough.", "For comparison, the crystal was relaxed again and calculated wholly in PBEsol, with a U of 3.5 eV on Fe. Its volume there is 0.6% larger. Its gap on the k-mesh is then 1.70 eV. That gives a largest longitudinal e of 0.02 C/m² and d of 0.1 pC/N. That relaxation, and any run in PBEsol with phonons or Berry phases, count in this record's times, but not in its values."]}, "run_times": {"this_property": ["r²SCAN+U finite-difference Γ-point phonons with their ground state (36 atoms, 32 k-points, spin-polarised): 20 min on 16 vCPUs (AMD EPYC).", "r²SCAN+U single point with Berry-phase polarisation, 64 runs (36 atoms, 54 k-points, spin-polarised): 22 to 66 s each on 16 vCPUs (AMD EPYC), summing to 53 min.", "HSE06 single point (36 atoms, 12 k-points, spin-polarised): 57 s on 16 vCPUs (AMD EPYC).", "HSE06 DFPT permittivity and Born charges with their ground state (36 atoms, 12 k-points, further k-points of its own for the field's response, spin-polarised): 12 min on 32 vCPUs (AMD EPYC).", "PBEsol+U single point (36 atoms, 24 k-points, spin-polarised): 31 s on 4 vCPUs (AMD EPYC).", "PBEsol+U single point (36 atoms, 90 k-points, spin-polarised): 46 s on 16 vCPUs (AMD EPYC).", "PBEsol+U relaxation (36 atoms, 24 k-points, spin-polarised, 6 steps): 32 s on 16 vCPUs (AMD EPYC).", "PBEsol+U single point with band energies, 2 runs (36 atoms, 90 k-points, spin-polarised): 34 s (bands at 5 k-points) and 78 s (bands at 66 k-points) on 16 vCPUs (AMD EPYC).", "PBEsol+U DFPT Γ-point phonons, permittivity and Born charges with their ground state (36 atoms, 32 k-points, further k-points of its own for the field's response, spin-polarised): 5.0 min on 16 vCPUs (AMD EPYC).", "PBEsol+U single point with Berry-phase polarisation, 9 runs (36 atoms, 112 k-points, spin-polarised): 37 to 55 s each on 16 vCPUs (AMD EPYC), summing to 6.6 min.", "Together these used 30 vCPU-hours."]}}